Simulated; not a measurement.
{"formula": "Rb3Sr2TaO6", "space_group": "C2/m", "property": "spin–orbit splittings at the band edges", "method": {"name": "r²SCAN with spin–orbit coupling", "program": "dft", "known_error": "In our tests on 11 semiconductors with no atom heavier than tellurium, r²SCAN's split-off energies were typically 5% under the measured ones (in Carrier and Wei, arXiv:cond-mat/0403409), while its gaps are usually too narrow, and its spin splittings have had only one test against measurement (Sakano et al., arXiv:1205.3005)."}, "notes": ["The bands, and so the gap, were made self-consistent with spin–orbit coupling, with no atom moved.", "The crystal has an inversion, which with time reversal keeps every level twofold, so no band's spins are split.", "Coordinates of k are in the reciprocal axes of the conventional cell.", "The remaining notes are on the crystal's structure and ground state.", "In a wide-gap oxide of Ti, V, Nb, Ta, Mo or W, the gap in r²SCAN is typically 0 to 15% below the measured edge of absorption, by our tests."], "structure": {"cell": {"a": 6.142, "b": 10.628, "c": 6.719, "beta": 107.67}, "sites": [["Rb", "2a", 0, 0, 0], ["Rb", "4g", 0, 0.333, 0], ["Sr", "4h", 0, 0.1667, 0.5], ["Ta", "2d", 0, 0.5, 0.5], ["O", "4i", 0.2853, 0, 0.679], ["O", "8j", 0.1965, 0.3628, 0.6773]], "relaxed_in": "r²SCAN", "starting_structure": "a calculated one from the Alexandria database"}, "values": {"r²SCAN_gap_without_the_coupling_eV": 3.93, "r²SCAN_gap_with_the_coupling_eV": 3.93, "valence_top_at": "near k = (0.11, 0, 0.26)", "conduction_bottom_at": "Γ", "valence_spin_splitting_meV": 0, "valence_spin_splitting_coefficient_α_eV_Å": 0, "conduction_spin_splitting_meV": 0, "conduction_spin_splitting_coefficient_α_eV_Å": 0}, "ground_state": {"method": "r²SCAN", "program": "dft", "energy_above_hull_meV_per_atom": 21, "magnetic_order": "none"}, "notes_on_the_results": {"notes": ["Without the coupling, neither edge is a threefold level that lies clear of the other bands, so no split-off energy is given."]}, "run_times": {"this_property": ["r²SCAN+SOC single point with band energies (12 atoms, 45 k-points, with a search for the band edges over many further k-points): 22 s on 16 vCPUs (Intel Xeon)."]}}